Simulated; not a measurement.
{"formula": "Mg3In13", "space_group": "Amm2", "property": "relaxed structure and formation energy", "method": {"name": "r²SCAN", "program": "dft", "known_error": "On alloys and other crystals with few anions or none in our tests, it missed measured formation enthalpies by 0.05 eV per atom and volumes by 1.5% on average. Its competing phases and elements may have used any of our builds. Put on one zero, their energies agreed within 0.13 meV per atom in nine of ten, but about one magnetic run in fifty ended in another state."}, "notes": ["A learned potential took the relaxation's first steps, and DFT finished it. No distortion of lower symmetry was looked for, except any that an order of spins or orbitals brings, so the crystal may be unstable against one.", "The hull is built from a list of measured and predicted phases of these elements, in the same method. Most of those were relaxed by a learned potential and then loosely by DFT, which in a few left the potential's cell as it was.", "The states at the Fermi level are averaged over about 0.1 eV.", "A label such as Mg1 counts that element's sites, in the structure's order.", "The formation energy is relative to hcp Mg and tetragonal In."], "caution": "Some of these results are doubtful; see the notes after them.", "structure": {"cell": {"a": 9.401, "b": 9.281, "c": 9.136}, "sites": [["Mg", "2a", 0, 0, 0], ["Mg", "4c", 0.2537, 0, 0.263], ["In", "2a", 0, 0, 0.5009], ["In", "2b", 0.5, 0, 0.0163], ["In", "2b", 0.5, 0, 0.5164], ["In", "4c", 0.2408, 0, 0.754], ["In", "4d", 0, 0.2377, 0.2521], ["In", "4e", 0.5, 0.2478, 0.2657], ["In", "8f", 0.2452, 0.2423, 0.0076]], "relaxed_in": "r²SCAN", "before_relaxation": {"source": "a calculated one from the Alexandria database", "space_group": "Amm2", "cell": {"a": 9.182, "b": 9.188, "c": 9.794}, "sites": [["Mg", "2a", 0, 0, 0], ["Mg", "4c", 0.2534, 0, 0.2569], ["In", "2a", 0, 0, 0.4967], ["In", "2b", 0.5, 0, 0.0182], ["In", "2b", 0.5, 0, 0.5045], ["In", "4c", 0.2462, 0, 0.7545], ["In", "4d", 0, 0.237, 0.2486], ["In", "4e", 0.5, 0.2478, 0.2581], ["In", "8f", 0.2462, 0.2438, 0.0044]]}}, "values": {"formation_energy_eV_per_atom": -0.04, "energy_above_hull_meV_per_atom": 29, "cohesive_energy_eV_per_atom": 2.31, "band_gap_eV": 0.0, "states_at_fermi_level_per_eV_per_atom": 0.39, "unenhanced_sommerfeld_coefficient_mJ_per_K2_per_mol_of_atoms": 0.91, "density_g_per_cm3": 6.52, "volume_Å3_per_atom": 24.91, "magnetic_order": "none", "dimensions_of_bonding": 3, "is_polar": true, "nearest_neighbours_Å": {"In–In": 3.17, "Mg–In": 3.19}, "neighbours": {"Mg1": "10 In (4 at 3.19, 4 at 3.22 and 2 at 3.33 Å) and 2 Mg at 3.39 Å [cuboctahedron]", "Mg2": "11 In at 3.23 to 3.27 Å and 1 Mg at 3.39 Å [cuboctahedron]", "In1, In2 and In6": "10 In at 3.17 to 3.42 Å and 2 Mg at 3.23 to 3.26 Å [cuboctahedron]", "In3": "10 In at 3.25 to 3.39 Å and 2 Mg at 3.27 Å [cuboctahedron]", "In4": "1 Mg at 3.19 Å and 11 In at 3.23 to 3.42 Å [cuboctahedron]", "In5": "8 In at 3.17 to 3.35 Å and 4 Mg (1 at 3.19, 2 at 3.25 and 1 at 3.33 Å) [cuboctahedron]", "In7": "9 In at 3.21 to 3.39 Å and 3 Mg (1 at 3.22, 1 at 3.24 and 1 at 3.27 Å) [cuboctahedron]"}, "lowest_mixture_of_other_formulas": [{"formula": "Mg2In5", "space_group": "P4/mbm", "share_of_atoms": 0.656, "formation_energy_eV_per_atom": -0.096, "structure_is_by_analogy": true}, {"formula": "In", "space_group": "Cmce", "share_of_atoms": 0.344, "formation_energy_eV_per_atom": -0.019, "lies_below_the_elements_reference": true, "structure_is_by_analogy": true}], "energy_above_that_mixture_meV_per_atom": 29}, "notes_on_the_results": {"notes": ["Another structure of this formula, one built by analogy with a form of Mg₃CdIn₁₂, in space group P4/mmm, lies 7 meV per atom below the crystal. That structure has a formation energy of −0.047 eV per atom and 24.8 Å³ per atom, and is listed with 16 atoms in its primitive cell. On its own mesh of k-points, that structure's gap is zero in r²SCAN.", "No moments survive from a start with parallel spins."]}, "run_times": {"relaxation_and_ground_state": ["The learned potential PET-MAD, first guess at the structure, which DFT may not use (16 atoms): 15 s on 4 vCPUs (Intel Xeon).", "r²SCAN single point, 2 runs (16 atoms): 12 s (96 k-points, light settings) and 61 s (32 k-points, spin-polarised) on 4 vCPUs.", "r²SCAN single point, 2 runs (16 atoms): 13 s (96 k-points, spin-polarised, light settings) and 15 s (216 k-points) on 16 vCPUs.", "r²SCAN relaxation, 2 runs (16 atoms): 52 s (108 k-points, 9 steps) and 52 s (216 k-points, 12 steps) on 16 vCPUs.", "r²SCAN single point with band energies (16 atoms, 108 k-points, bands at 109 k-points): 18 s on 16 vCPUs (AMD EPYC).", "Together these used 46 vCPU-minutes."]}}